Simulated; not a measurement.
{"formula": "In", "space_group": "I4/mmm", "property": "surface energy and work function", "of": {"face": "(1 0 1)", "termination": "In, with In at 2.72 Å beneath it as cut"}, "method": {"name": "r²SCAN on a slab", "program": "dft", "known_error": "In our r²SCAN tests, work functions were 0.2 eV too low on average and up to 0.7 (37 faces of 16 crystals), and five elements' mean surface energies within 21% of measurement; compounds' are untested."}, "notes": ["The surface stress is rough: in our test on one face of a metal, it went from 0.8 to 1.9 N/m with the mesh and the thickness.", "The cut breaks 31.1 In–In (3.29 to 3.37 Å) bonds per nm², for the two new faces together.", "The slab is bare and stoichiometric. A learned potential (PET-OMat) chose its cut and starting positions, from which r²SCAN relaxed it. A reconstruction may have been missed, and no other thickness was tried."], "caution": "Some of these results are doubtful; see the notes after them.", "structure": {"cell": {"a": 3.286, "c": 4.871}, "sites": [["In", "2a", 0, 0, 0]], "relaxed_in": "r²SCAN", "starting_structure": "a measured one from the Crystallography Open Database", "slab": {"atoms": 6, "thickness_A": 16.3, "surface_cell": {"a": 3.29, "b": 3.37, "gamma": 119.2}}}, "values": {"surface_energy_J_per_m2": 0.35, "work_function_eV": 3.91, "tensile_surface_stress_averaged_over_directions_N_per_m": 1.1, "outer_atoms_move_out_from_slab_middle_A": {"In": 0.02}}, "measured": ["The measured work function is 4.12 eV, on a polycrystal (quoted by Tran et al., arXiv:1902.07811, 2019).", "A measured value depends on the face, and on how clean and flat the surface was.", "Measured on In (I4/mmm): mean surface energy 0.674 J/m² (high temperature, near melting point).", "Measured on In (I4/mmm): mean surface energy 0.63 J/m² (generally measured just below the melting point).", "Measured on In (I4/mmm): work function 4.12 eV.", "Measured on In (I4/mmm): work function 4 eV."], "ground_state": {"method": "r²SCAN", "program": "dft", "energy_above_hull_meV_per_atom": 0, "magnetic_order": "none"}, "notes_on_the_results": {"notes": ["The atoms of so soft a crystal can stay where the learned potential left them, with forces under the limit, so the outer atoms' moves are unsure."]}, "run_times": {"this_property": ["The learned potential PET-OMat, screening and relaxations of candidate slabs, 3 runs (at most 112 atoms): from 18 s (1 face) to 51 s (12 faces) on 16 vCPUs, summing to 88 s.", "r²SCAN relaxation in a fixed cell, 3 runs (cell with vacuum): from 21 s (7 atoms, 121 k-points, 3 steps) to 3.0 min (14 atoms, 66 k-points, 7 steps) on 16 vCPUs, summing to 3.8 min.", "r²SCAN relaxation in a fixed cell (6 atoms, 121 k-points, cell with vacuum, 3 steps): 13 s on 4 vCPUs (AMD EPYC).", "r²SCAN single point, 7 runs: from 11 s (1 atom, 6,936 k-points) to 47 s (2 atoms, 4,284 k-points) on 4 vCPUs (AMD EPYC), summing to 2.2 min.", "r²SCAN single point (14 atoms, 153 k-points, cell with vacuum): 53 s on 16 vCPUs (AMD EPYC).", "Together these used 1.8 vCPU-hours.", "These runs were for 4 cuts of its faces together."]}}